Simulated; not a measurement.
{"formula": "BaZnPF", "space_group": "P4/nmm", "property": "infrared spectrum", "method": {"name": "r²SCAN, from the harmonic vibrations at Γ and the Born charges", "program": "dft", "known_error": "In our tests of r²SCAN on 200 measured infrared and Raman lines of 41 crystals, half of the frequencies were within 1.6% and nine in ten within 7%, soft ones worst, but no intensity was compared with a measurement."}, "notes": ["By symmetry, the optical modes are 2A1g + 2B1g + 4Eg, seen in Raman spectra alone; and 3A2u + 3Eu, seen in infrared spectra alone.", "The lines are at their harmonic, transverse frequencies. Stability away from Γ wasn't calculated. Only some are described one by one, mostly the strongest. Intensities are areas, averaged over directions and for a mole of the formula as it's written. A relative one has the largest as 100. Brackets give the direction of the field that is absorbed. Only the main shares of the kinetic energy are given. A line with no motion named may still stretch bonds."], "values": {"infrared_active_lines": 6, "strongest_line_cm-1": 194, "its_intensity_km_per_mol": 1049, "total_intensity_km_per_mol": 1741, "highest_polar_longitudinal_frequency_cm-1": 366, "lines": [{"frequency_cm-1": 72, "symmetry": "Eu (⊥ c)", "relative_intensity": 0, "raman_active": false, "kinetic_energy": "Zn 56%, Ba 32%"}, {"frequency_cm-1": 100, "symmetry": "A2u (∥ c)", "relative_intensity": 6, "raman_active": false, "kinetic_energy": "Ba 39%, Zn 39%, P 22%"}, {"frequency_cm-1": 194, "symmetry": "Eu (⊥ c)", "relative_intensity": 100, "raman_active": false, "kinetic_energy": "P 79%, Zn 18%", "motion": "stretches Zn–P"}, {"frequency_cm-1": 207, "symmetry": "Eu (⊥ c)", "relative_intensity": 17, "raman_active": false, "kinetic_energy": "F 88%", "motion": "stretches Ba–F"}, {"frequency_cm-1": 239, "symmetry": "A2u (∥ c)", "relative_intensity": 38, "raman_active": false, "kinetic_energy": "F 52%, P 24%, Zn 22%", "motion": "stretches Ba–F and Zn–P"}, {"frequency_cm-1": 320, "symmetry": "A2u (∥ c)", "relative_intensity": 5, "raman_active": false, "kinetic_energy": "P 42%, F 40%", "motion": "stretches Zn–P and Ba–F"}], "all_absorbing_lines_cm-1": [72, 100, 194, 207, 239, 320], "their_relative_intensities": [0, 6, 100, 17, 38, 5]}, "structure": {"origin_choice": 2, "cell": {"a": 4.142, "c": 9.497}, "sites": [["Ba", "2c", 0.25, 0.25, 0.3312], ["Zn", "2a", 0.75, 0.25, 0], ["P", "2c", 0.25, 0.25, 0.8532], ["F", "2b", 0.75, 0.25, 0.5]], "relaxed_in": "r²SCAN", "starting_structure": "a measured one from the Crystallography Open Database"}, "ground_state": {"method": "r²SCAN", "program": "dft", "energy_above_hull_meV_per_atom": 0, "magnetic_order": "none"}, "notes_on_the_results": {"notes": ["The Born charges, as means over directions and each element's atoms, are 2.98 for Ba, 1.67 for Zn, −2.87 for P and −1.78 for F.", "The remaining notes are on the crystal's structure and ground state.", "At its size, the gap in r²SCAN is typically 20 to 40% too narrow, by our tests, and can be under half the real one."]}, "run_times": {"this_property": ["r²SCAN DFPT Γ-point phonons, permittivity and Born charges with their ground state (8 atoms, 256 k-points, 1,024-point k-mesh for the field's response in a reduced basis): 1.7 min on 16 vCPUs (AMD EPYC)."]}}